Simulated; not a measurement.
{"formula": "SrGaPO", "space_group": "P6_3mc", "property": "large polarons", "method": {"name": "r²SCAN, by Fröhlich's model and Feynman's solution of it, from the band masses, the Born charges and the vibrations at Γ", "program": "dft", "known_error": "In our tests on six simple semiconductors and halides, the electrons' coupling lay within 20% of the value that follows from measurements in five (listed by Devreese, arXiv:cond-mat/0004497) and was half of it in CuCl (whose measured phonon we took from memory), and holes, edges of d or f bands and compounds of Pb, Bi or Po weren't tested."}, "notes": ["Masses are in electron masses, at the polar phonons' energy from each band edge, and α is the Fröhlich coupling. The model leaves out short-range forces, which can trap a carrier whatever its α.", "The remaining notes are on the crystal's structure and ground state.", "The gap in r²SCAN is typically 20 to 30% too narrow, by our tests."], "structure": {"cell": {"a": 3.932, "c": 11.705}, "sites": [["Sr", "2b", "1/3", "2/3", 0], ["Ga", "2a", 0, 0, 0.2289], ["P", "2b", "1/3", "2/3", 0.2979], ["O", "2a", 0, 0, 0.0703]], "relaxed_in": "r²SCAN", "starting_structure": "a guess, made by putting other elements into another crystal's structure, and relaxing or resizing it with learned potentials"}, "values": {"electron_frohlich_coupling": null, "electron_polaron_binding_meV": null, "electron_polaron_mass_m_e": null, "hole_frohlich_coupling": 1.04, "hole_polaron_binding_meV": 48, "hole_polaron_mass_m_e": 0.8, "mean_longitudinal_polar_phonon_meV": 46}, "ground_state": {"method": "r²SCAN", "program": "dft", "energy_above_hull_meV_per_atom": 0, "magnetic_order": "none"}, "notes_on_the_results": {"notes": ["ε∞ is 6.24 and ε₀ is 11.5, and 1/ε∞ − 1/ε₀, as a mean over directions, is 0.0754. The longitudinal polar modes that screen most lie between 23 and 78 meV. One mean stands for them only roughly.", "Electrons, at M: the conductivity mass is 0.32, and α uses ⟨√m⟩² = 0.46. Summed over the polar modes, α is 0.94, and with a mean phonon of 45 meV the length √(ħ/2mω) is 13.5 Å. The polaron is bound by 43.4 meV, and its mass is 0.40. With the band's anisotropy, the coupling is taken to add to the polaron's mass as α = 1.29 would in a round band. By direction and band, the masses run from about 0.13 to 1.4 or more, so one mass stands for them only roughly. None of these numbers for the electrons counts as a value, since in r²SCAN another valley at Γ, or a flat stretch of the band, lies within 0.05 eV of their edge, and the model leaves that out.", "Holes, at Γ: the conductivity mass is 0.65, and α uses ⟨√m⟩² = 0.55, over 2 bands. Summed over the polar modes, α is 1.04, and with a mean phonon of 45 meV the length √(ħ/2mω) is 12.3 Å. The polaron is bound by 48.0 meV, and its mass is 0.80. With the band's anisotropy, the coupling is taken to add to the polaron's mass as α = 1.17 would in a round band. By direction and band, the masses run from about 0.11 to 2.7 or more, so one mass stands for them only roughly."]}, "run_times": {"this_property": ["r²SCAN DFPT Γ-point phonons, permittivity and Born charges with their ground state (8 atoms, 147 k-points, 484-point k-mesh for the density and further k-points of its own for the field's response): 57 s on 16 vCPUs (AMD EPYC).", "r²SCAN single point with band energies, 4 runs (8 atoms, 72 k-points): from 6 s (bands at 3 k-points) to 14 s (bands at 42 k-points) on 4 vCPUs (AMD EPYC), summing to 41 s.", "Together these used 18 vCPU-minutes."]}}